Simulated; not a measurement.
{"material": "A monolayer of Al₂Se₂Te (Se–Al–Se–Al–Te from the bottom), of α-In₂Se₃'s type", "series": ["Monolayers of α-In₂Se₃'s type, with Se–X–Se–X–Te from the bottom: the element X changes", "Monolayers of α-In₂Se₃'s type, with Se–Al–Se–Al–X from the bottom: the element X changes", "Monolayers of α-In₂Se₃'s type, with X–Al–Se–Al–Te from the bottom: the element X changes", "Monolayers of α-In₂Se₃'s type, with Se–Al–X–Al–Te from the bottom: the element X changes"], "method": "Plane-wave PAW DFT in VASP, with static nuclei and a dipole correction, for a free-standing layer. It's relaxed in r²SCAN+rVV10 at 500 eV and 9×9 k-points, and everything is relaxed again in each of r²SCAN, PBEsol and LDA. In r²SCAN+rVV10, r²SCAN, PBEsol and LDA, in which some of its forms have small gaps, the energies of its path and forms are instead from single points on those structures, with 18×18 k-points. The search's forms have no such points. The polar form's lattice is relaxed. HSE06 gives single points on the r²SCAN+rVV10 structures, at 350 eV and 9×9 k-points. Levels are generalised Kohn–Sham ones, on the mesh and the lines of symmetry, or for HSE06 on its mesh and at the main method's edges and valleys. Spin–orbit coupling is left out unless it's named, and starts with spin were tried in r²SCAN+rVV10. The layer's type of structure is assumed, and it may never have been made in that form. The polar form is tested by shaking it and relaxing it again without symmetry, in one cell. A reversal is the same in every cell, on the polar form's lattice. Its path is a climbing-image elastic band without symmetry, by way of the lowest of several forms that lie midway between the polarities. Any other of those that lies under that band's top gets a band too, and the lowest top, to within 1%, is the barrier. It's tested for a lower way beside it, by its curvatures or, if it's a midway form, by a shake. HSE06's barrier is the summit of a curve through its energies and slopes at every point of r²SCAN+rVV10's path, or of r²SCAN's on that method's lattice, whichever is lower, and not its own saddle's. Real layers switch by nuclei and moving walls, so the barrier gives no coercive field or Curie temperature. Where a gap is closed, or so small that the smearing lets charge cross it, those k-points are too few. So unless a doubt says otherwise, the levels there, and any step and moved electrons, are from single points with 30×30 k-points and a smearing of 0.01 eV. Those points aren't used for the structures, energies or paths. The FFT grids are set by hand, so that compared runs share them, and VASP warns wherever one is under its accurate size.", "definitions": "The cell is hexagonal, with 5 atoms. In the polar form the planes are stacked as AbBcA from the bottom, so that the lower metal is fourfold and the upper one sixfold, and reversal swaps those. The polar shift is the middle anion's height over the metals' mean. A metal counts as sixfold if its second distance to that anion is under 1.38 times its first, unless both metals' are over 1.3 times and they have slid over 0.3 of the lattice constant from the stacking AbCaB. The potential's step is the electrostatic potential in the vacuum above less that below, and so is positive where the dipole points up. An electron's vacuum level is that much higher below than above. The polarisation is the dipole per area, which is ε₀ times the step. The barrier is the top of the path over the polar form, with that form's lattice held.", "known_errors": ["Against measurements, r²SCAN+rVV10's mean absolute error, as a share of their mean, is 0.4% for lattice constants (16 values; 8% in changes between like cases, with 15 of 16 the right way; mark met); 21% for polar displacements in the types of NbOI₂ and CuInP₂S₆ (8 values, mostly too low; 33% in changes between like cases, with 5 of 5 the right way; mark missed); 5% for the metals' pairing in NbOI₂'s type (3 values, mostly too high; 16% in changes between like cases, with 3 of 3 the right way; mark met); and it's right on whether one cell is polar, antipolar or centred for 17 of 17 compounds (mark met). The marks are our own, and were set beforehand. Nearly all those measurements are of bulk crystals, and some at room temperature. They don't include the lattices of SnS, SnSe, GeS or GeSe, on which the methods differ far more.", "Polarisations and barriers weren't checked against measurements. In an early sample of these monolayers, r²SCAN+rVV10's barriers differ from the RPA's by 4.6% (4 cases, mostly above, and 8% at worst). A barrier depends steeply on the lattice. Repeats with other shakes and four times the search found no lower form, and moved the relaxed barriers by up to 0.2 meV a cell in SnS, GeSe and In₂Se₃, and 2.5 meV (0.9%) in CuInP₂S₆.", "In an early sample, Quantum ESPRESSO differs from VASP by 0.1% (2 cases, mostly below, and 0.8% at worst) in the polarisation, and 3.0% (2 cases, and 47% at worst) in the barrier. Each such percentage is the sum of the differences' sizes over the sum of the values'. A later case can differ by more than the sample's worst.", "Band edges and gaps weren't checked against measurements. These methods' gaps, HSE06's included, are usually under a free layer's quasiparticle gap."], "doubts": ["Some of these results are doubtful; see the notes after them."], "verdict": {"r²SCAN+rVV10": "The polar form is a local minimum.", "r²SCAN": "The polar form is a local minimum.", "PBEsol": "The polar form is a local minimum.", "LDA": "The polar form is a local minimum.", "methods_agree_on_whether_it_has_a_stable_polar_form": "yes"}, "form_relaxed_from_a_polar_start": {"r²SCAN+rVV10": {"lattice_A": [3.876], "thickness_A": 6.34, "polar_shift_A": 0.383}, "r²SCAN": {"lattice_A": [3.89], "thickness_A": 6.33, "polar_shift_A": 0.382}, "PBEsol": {"lattice_A": [3.861], "thickness_A": 6.37, "polar_shift_A": 0.405}, "LDA": {"lattice_A": [3.834], "thickness_A": 6.33, "polar_shift_A": 0.403}, "r²SCAN+rVV10_bonds_A": ["Al: 1 Se at 2.31, 3 Se at 2.47", "Al: 3 Te at 2.66, 3 Se at 2.72"], "polarisation_pC_per_m": {"r²SCAN+rVV10": -13.98, "r²SCAN": -13.76, "PBEsol": -12.62, "LDA": -12.89, "HSE06": -14.03}, "potential's_step_V": {"r²SCAN+rVV10": -1.579, "r²SCAN": -1.554, "PBEsol": -1.425, "LDA": -1.455, "HSE06": -1.585}, "gap_eV": {"r²SCAN+rVV10": 0.686, "r²SCAN": 0.711, "PBEsol": 0.227, "PBEsol with spin–orbit coupling": 0.0, "LDA": 0.19, "HSE06": 0.92}, "valence_and_conduction_edges_against_the_vacuum_above_eV": {"r²SCAN+rVV10": [-5.416, -4.73], "r²SCAN": [-5.451, -4.74], "PBEsol": [-5.106, -4.88], "PBEsol with spin–orbit coupling": [-4.833, -4.833], "LDA": [-5.25, -5.06], "HSE06": [-5.616, -4.696]}, "their_places": {"r²SCAN+rVV10": ["Γ", "Γ"], "PBEsol with spin–orbit coupling": ["Γ", "Γ"], "HSE06": ["Γ", "Γ"]}}, "reversed_form_on_the_same_lattice": {"energy_meV_per_cell": {"r²SCAN+rVV10": 84.6, "r²SCAN": 80.4, "PBEsol": 79.3, "LDA": 82.5, "HSE06": 83.2}, "potential's_step_V": {"r²SCAN+rVV10": 1.933, "r²SCAN": 1.923, "PBEsol": 1.813, "LDA": 1.831, "HSE06": 1.941}, "r²SCAN+rVV10_bonds_A": ["Al: 3 Se at 2.52, 3 Se at 2.73", "Al: 1 Se at 2.31, 3 Te at 2.61"], "gap_eV": {"r²SCAN+rVV10": 2.349, "r²SCAN": 2.396, "PBEsol": 1.866, "PBEsol with spin–orbit coupling": 1.726, "LDA": 1.825, "HSE06": 2.725}, "valence_and_conduction_edges_against_the_vacuum_above_eV": {"r²SCAN+rVV10": [-5.107, -2.757], "r²SCAN": [-5.118, -2.722], "PBEsol": [-4.842, -2.976], "PBEsol with spin–orbit coupling": [-4.712, -2.986], "LDA": [-5.004, -3.178], "HSE06": [-5.347, -2.622]}, "their_places": {"r²SCAN+rVV10": ["0.29 of the way from Γ to M", "M"], "PBEsol with spin–orbit coupling": ["Γ", "0.96 of the way from Γ to M"], "HSE06": ["0.29 of the way from Γ to M", "M"]}}, "other_forms'_energies_on_that_lattice_meV_per_cell": {"with sixfold metals and the middle anion centred (AbCaB)": {"r²SCAN+rVV10": 477.51, "r²SCAN": 526.75, "PBEsol": 279.87, "LDA": 266.15, "HSE06": 493.48}, "polar, but stacked as AbBaC": {"r²SCAN+rVV10": 7.68, "r²SCAN": 7.25, "PBEsol": 10.26, "LDA": 10.64}}, "other_forms'_energies_on_their_own_lattices_meV_per_cell": {"with sixfold metals and the middle anion centred (AbCaB)": {"r²SCAN+rVV10": 396.26, "r²SCAN": 450.24, "PBEsol": 164.2, "LDA": 149.48}, "polar, but stacked as AbBaC": {"r²SCAN+rVV10": 7.68, "r²SCAN": 7.24, "PBEsol": 10.24, "LDA": 10.62}, "with the polarity reversed": {"r²SCAN+rVV10": 84.16, "r²SCAN": 80.0, "PBEsol": 78.98, "LDA": 82.1}, "with sixfold metals and the middle anion off-centre": {"PBEsol": 96.38, "LDA": 91.5}}, "reversal_with_the_lattice_held": {"barrier_meV_per_cell": {"r²SCAN+rVV10": 247.84, "r²SCAN": 236.03, "PBEsol": 162.04, "LDA": 162.66, "HSE06": 243.6}, "HSE06's_summit_on_each_method's_path_meV_per_cell": {"r²SCAN+rVV10": 243.6, "r²SCAN": 247.74}, "barrier_back_from_the_reversed_form_meV_per_cell": {"r²SCAN+rVV10": 163.28, "r²SCAN": 155.63, "PBEsol": 82.7, "LDA": 80.16}, "methods_agree_that_the_top_is_above_the_polar_form": "yes", "route": {"r²SCAN+rVV10": "Relaxed along its whole length. On part of it both metals are sixfold.", "r²SCAN": "Relaxed along its whole length. On part of it both metals are fourfold.", "PBEsol": "Relaxed along its whole length. On part of it both metals are sixfold.", "LDA": "Relaxed along its whole length. On part of it both metals are sixfold."}, "r²SCAN+rVV10_path": {"distance_over_all_atoms_A": [0.0, 0.34, 0.69, 1.03, 1.38, 1.84, 2.17, 2.5, 2.92, 3.24, 3.61, 3.96, 4.31, 4.67], "energy_meV_per_cell": [0.0, 10.8, 36.8, 72.2, 112.9, 168.8, 217.7, 247.8, 220.3, 192.8, 158.3, 124.1, 96.0, 84.6], "HSE06_energy_meV_per_cell": [0.0, 10.5, 36.5, 73.0, 115.1, 169.4, 213.4, 243.6, 219.3, 193.6, 158.8, 123.3, 94.8, 83.2], "polar_shift_A": [0.38, 0.38, 0.35, 0.31, 0.25, 0.15, 0.07, -0.03, -0.16, -0.22, -0.28, -0.33, -0.36, -0.37], "potential's_step_V": [-1.58, -1.55, -1.45, -1.29, -1.1, -0.71, -0.26, 0.43, 1.1, 1.36, 1.6, 1.78, 1.89, 1.93], "bonds_at_the_top_A": ["Al: 1 Se at 2.45, 1 Se at 2.50, 1 Se at 2.52, 1 Se at 2.56, 1 Se at 2.95, 1 Se at 3.29", "Al: 1 Se at 2.43, 1 Te at 2.60, 1 Te at 2.64, 1 Te at 2.66, 1 Se at 3.14, 1 Se at 3.36"], "largest_force_left_at_the_top_eV_per_A": 0.02}}, "other_forms_in_larger_cells": {"search": "The learned potential PET-MAD relaxed 96 shaken starts in cells of 1×1, 2×1, 1×2, 3×1 and 2×2, on the polar form's lattice. r²SCAN+rVV10 then roughly relaxed its lowest other forms, which can lead back to one that is listed above.", "r²SCAN+rVV10": [{"cell": "1×1", "energy_over_the_polar_form_meV_per_cell": 8.0, "space_group_within_0.1_A": "P3m1", "size_of_its_step_V": 1.54, "thickness_A": 6.34}]}, "r²SCAN+rVV10_structure_relaxed_from_a_polar_start": {"cell_A": [[3.3564, -1.9378, 0.0], [3.3564, 1.9378, 0.0], [0.0, 0.0, 21.0]], "fractional_positions": {"Se": "0.0000 0.0000 0.3491; 0.3333 0.3333 0.5092", "Al": "0.3333 0.3333 0.3992; 0.6667 0.6667 0.5827", "Te": "0.0000 0.0000 0.6509"}}, "notes_on_the_results": {"doubts": ["In PBEsol with spin–orbit coupling the gap of the relaxed form is under 0.15 eV, or closed (bands that overlap can show as a negative gap, or as a small positive one). So small a gap is rough, since the k-mesh and the smearing can move it by a few hundredths of an eV or more.", "In PBEsol and LDA the gap closes with no polar shift or at the top, so those energies depend more on the k-mesh."]}, "run_times": ["r²SCAN+rVV10 relaxation in VASP, 9 runs (5 atoms): 79 to 643 s each on 8 vCPUs (AMD EPYC).", "r²SCAN+rVV10 single point and bands in VASP, 2 runs (5 atoms): 57 to 75 s each on 16 vCPUs (AMD EPYC, Intel Xeon).", "r²SCAN+rVV10 relaxation in VASP, 13 runs (5 atoms): 81 to 1,916 s each on 16 vCPUs (AMD EPYC, Intel Xeon).", "r²SCAN+rVV10 elastic band in VASP, 2 runs (5 atoms): 1,162 to 1,845 s each on 32 vCPUs (Intel Xeon).", "r²SCAN+rVV10 single points in VASP, 8 runs (5 atoms): 56 to 97 s each on 16 vCPUs (AMD EPYC, Intel Xeon).", "r²SCAN+rVV10 single points in VASP, 20 runs (5 atoms): 63 to 209 s each on 32 vCPUs (AMD EPYC, Intel Xeon).", "r²SCAN relaxation in VASP, 8 runs (5 atoms): 65 to 553 s each on 8 vCPUs (AMD EPYC).", "r²SCAN single point and bands in VASP, 2 runs (5 atoms): 50 to 59 s each on 16 vCPUs (AMD EPYC, Intel Xeon).", "r²SCAN relaxation in VASP, 11 runs (5 atoms): 287 to 1,818 s each on 16 vCPUs (AMD EPYC, Intel Xeon).", "r²SCAN elastic band in VASP (5 atoms): 1,258 s on 32 vCPUs (AMD EPYC).", "r²SCAN single points in VASP, 8 runs (5 atoms): 36 to 80 s each on 16 vCPUs (AMD EPYC, Intel Xeon).", "r²SCAN single points in VASP, 20 runs (5 atoms): 66 to 223 s each on 32 vCPUs (AMD EPYC, Intel Xeon).", "PBEsol relaxation in VASP, 18 runs (5 atoms): 37 to 1,227 s each on 8 vCPUs (AMD EPYC, Intel Xeon).", "PBEsol single point and bands in VASP, 2 runs (5 atoms): 30 to 41 s each on 8 vCPUs (AMD EPYC).", "PBEsol single point and bands with spin–orbit coupling in VASP, 2 runs (5 atoms): 136 to 139 s each on 16 vCPUs (AMD EPYC, Intel Xeon).", "PBEsol single point and bands with spin–orbit coupling in VASP (5 atoms): 737 s on 32 vCPUs (Intel Xeon).", "PBEsol elastic band in VASP (5 atoms): 1,028 s on 32 vCPUs (AMD EPYC).", "PBEsol single points in VASP, 8 runs (5 atoms): 22 to 65 s each on 8 vCPUs (AMD EPYC, Intel Xeon).", "PBEsol single points in VASP, 20 runs (5 atoms): 50 to 239 s each on 16 vCPUs (AMD EPYC, Intel Xeon).", "LDA relaxation in VASP, 18 runs (5 atoms): 27 to 1,140 s each on 8 vCPUs (AMD EPYC, Intel Xeon).", "LDA single point and bands in VASP, 2 runs (5 atoms): 46 to 72 s each on 8 vCPUs (AMD EPYC).", "LDA elastic band in VASP (5 atoms): 854 s on 32 vCPUs (AMD EPYC).", "LDA single points in VASP, 8 runs (5 atoms): 22 to 63 s each on 8 vCPUs (AMD EPYC, Intel Xeon).", "LDA single points in VASP, 20 runs (5 atoms): 52 to 235 s each on 16 vCPUs (AMD EPYC, Intel Xeon).", "HSE06 single point in VASP, 31 runs (5 atoms): 145 to 1,085 s each on 32 vCPUs (AMD EPYC, Intel Xeon).", "r²SCAN+rVV10 single points with spin in VASP (5 atoms): 291 s on 16 vCPUs (AMD EPYC).", "r²SCAN+rVV10 single points with spin in VASP (5 atoms): 189 s on 8 vCPUs (Intel Xeon).", "a search for other forms with the learned potential PET-MAD (20 atoms): 180 s on 16 vCPUs (AMD EPYC).", "r²SCAN+rVV10 single points in VASP (5 atoms): 44 s on 8 vCPUs (AMD EPYC)."]}